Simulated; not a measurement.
{"formula": "K3Tb2ErS6", "space_group": "C2/m", "property": "Bader charges", "method": {"name": "r²SCAN+rVV10, with Bader's analysis of the density", "program": "our DFT code", "known_error": "In our tests on ten compounds of lanthanides with 4f in the core, our DFT code's charge on the lanthanide was 0.03 to 0.08 e higher than VASP's, and no other element's differed by more."}, "notes": ["A Bader charge is not an oxidation state: in a salt it's usually smaller, and in an alloy it also counts how the atoms share the space.", "Our own script averages the atoms' charges, and gives any maximum of the density on a bond between two like atoms of a non-metal or metalloid to those atoms.", "The remaining notes are on the crystal's structure and ground state.", "Tb and Er are calculated as trivalent, with their 4f electrons held in the core, so those moments and levels are left out. Their PAW files are pslibrary's, regenerated with an added f projector that was set by agreement with VASP.", "The gap in r²SCAN+rVV10 is usually too narrow, but the 4f levels that are left out, above all Pr's and Tb's, can really lie inside a wide gap, and make the real one narrower still."], "values": {"mean_charges_e": {"K": 0.8, "Tb": 1.96, "Er": 1.98, "S": -1.38}, "mean_basin_volumes_Å3": {"K": 20.6, "Tb": 16.2, "Er": 14.9, "S": 32.6}}, "structure": {"cell": {"a": 6.958, "b": 12.053, "c": 7.628, "beta": 107.71}, "sites": [["K", "2a", 0, 0, 0], ["K", "4g", 0, 0.3328, 0], ["Tb", "4h", 0, 0.1666, 0.5], ["Er", "2d", 0, 0.5, 0.5], ["S", "4i", 0.2383, 0, 0.7043], ["S", "8j", 0.233, 0.3351, 0.7041]], "relaxed_in": "r²SCAN+rVV10", "starting_structure": "a calculated one from the Alexandria database"}, "ground_state": {"method": "r²SCAN+rVV10", "program": "our DFT code", "energy_above_hull_meV_per_atom": 1, "magnetic_order_without_4f_moments": "none"}, "run_times": {"this_property": ["Our DFT code, r²SCAN+rVV10 single point with Bader charges (12 atoms, 135 k-points): 19 s on 16 vCPUs (Intel Xeon)."]}}